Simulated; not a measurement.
{"formula": "ZrAg2Zn9", "space_group": "R-3m", "property": "electric field gradients and quadrupole couplings", "method": {"name": "r²SCAN", "program": "dft", "known_error": "In our tests on 74 crystals, 83 quadrupole couplings of various elements lay typically 10% from the measured ones, and within 25% four times in five, though small ones can be far off."}, "notes": ["The gradients are for atoms at rest. Vzz is the tensor's principal value of largest size. A coupling is the size of eQVzz/h, for the isotope's tabulated quadrupole moment Q (Stone, IAEA, INDC(NDS)-0833, 2021). A site's number counts its element's sites in the structure's order."], "caution": "Some of these results are doubtful; see the notes after them.", "values": {"sites": {"Zr": {"Vzz_1e21_V_per_m2": 4.45, "asymmetry": 0.0, "isotope": "91Zr", "quadrupole_coupling_size_MHz": 18.9, "highest_NQR_line_MHz": 5.68}, "Ag": {"Vzz_1e21_V_per_m2": -0.26, "asymmetry": 0.0}, "Zn1": {"Vzz_1e21_V_per_m2": -6.6, "asymmetry": 0.0, "Vzz_axis": "along c", "isotope": "67Zn", "quadrupole_coupling_size_MHz": 19.5, "highest_NQR_line_MHz": 5.84}, "Zn2": {"Vzz_1e21_V_per_m2": -0.9, "asymmetry": 0.0, "Vzz_axis": "along c", "isotope": "67Zn", "quadrupole_coupling_size_MHz": 2.66, "highest_NQR_line_MHz": 0.799}, "Zn3": {"Vzz_1e21_V_per_m2": 2.08, "asymmetry": 0.75, "Vzz_axis": "at 51° to its shortest bond (to Zn)", "isotope": "67Zn", "quadrupole_coupling_size_MHz": 6.15, "highest_NQR_line_MHz": 1.69}}}, "structure": {"cell": {"a": 5.096, "c": 24.375}, "sites": [["Zr", "3a", 0, 0, 0], ["Ag", "6c", 0, 0, 0.1391], ["Zn", "3b", 0, 0, 0.5], ["Zn", "6c", 0, 0, 0.3334], ["Zn", "18h", 0.1644, 0.8356, 0.2486]], "relaxed_in": "r²SCAN", "starting_structure": "a calculated one from the Alexandria database"}, "ground_state": {"method": "r²SCAN", "program": "dft", "energy_above_hull_meV_per_atom": 63, "magnetic_order": "none"}, "notes_on_the_results": {"notes": ["At Zn2, a coarser mesh of k-points changes the gradient by 7%.", "At Zr and Ag, a coarser mesh of k-points may change the gradient by up to a quarter, or by 0.04 × 10²¹ V/m² where it is small."]}, "run_times": {"this_property": ["r²SCAN single point with electric field gradients (12 atoms, 1,323 k-points): 30 s on 16 vCPUs (Intel Xeon).", "r²SCAN single point with electric field gradients (12 atoms, 500 k-points): 42 s on 4 vCPUs (Intel Xeon).", "Together these used 11 vCPU-minutes."]}}